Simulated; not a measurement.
{"film": "amorphous Ga–Zn oxide (Ga:Zn = 1:1)", "defect": "one added H", "method": "Plane-wave PAW DFT in VASP 6.6.1, with the potentials In_d, Ga_d_GW, Zn, O and H, at 450 eV, in a periodic amorphous cell of about 72 metal atoms, made self-consistent at the one k-point (¼, ¼, ¼). Each run begins with a rough one in PBEsol, which in a charged cell gives a BRMIX warning, as it starts from neutral atoms. Every run is a single point at a structure that r²SCAN relaxed in our DFT code, in a cell that a learned potential had quenched. A defect's structure is a minimum from a search about one site. It needn't be the lowest there, nor its charge the stable one. The cell has one defect for about 100 O, and a uniform background cancels any charge. Its O are matched to the perfect film's by the least movement, which also names any vacant site, and a distance from the defect is from the nearest of that site and its H. r²SCAN and LAK are meta-GGAs, and HSE06 is a screened hybrid. A quadrupole coupling, as NMR sees it, is C_Q = eQV_zz/h, where V_zz is the largest principal value in size of the electric field gradient at the nucleus, with the atoms at rest and no spin. η is that tensor's asymmetry, from 0 to 1, and near 1 the sign of C_Q means little. Q is 2.85783 for ²H, −25.58 for ¹⁷O, 772 for ¹¹⁵In, 107 for ⁷¹Ga and 122 for ⁶⁷Zn, in mb (Pyykkö, Mol. Phys. 116, 1328, 2018), the last good to 8%. The cores are frozen, so their polarisation is left out. The atoms described are any H, any hydroxyl's O, the nearest metal to any H on metal and, where electrons are trapped, the nearby metal or pair of metals whose spheres gain most s electrons in r²SCAN. Beside an H, those must also match the metals that hold the electrons in our DFT code. If that leaves no O or no metal, the most changed one is added, which is that within 4 Å whose 1s level the defect moves most, up or down. In, Ga and Zn count as bonded to O within 2.65, 2.35 and 2.5 Å, and to H within 2.45, 2.2 and 2.25, and H to O within 1.3.", "film's_making": "The film is modelled by 8 cubic, periodic and stoichiometric cells of 162 atoms, with no surface and no hydrogen of their own. A learned potential cooled each from a melt, at 10 K/ps from 1,900 to 700 K, at no pressure. r²SCAN relaxed the cells to zero pressure, though a cube keeps a shear stress of about 1 GPa, and aged them: it put a vacancy (neutral, and +2) or a proton at each O, or a hydride beside each metal atom, relaxed, undid that and relaxed again, and kept any form that was over 0.04 eV lower with no O–O or metal–metal bond. A wider search can still find lower ones. A sputtered or ALD film isn't made so, and its structure may differ.", "known_errors": "Against PySCF's r²SCAN with all electrons in 11 small molecules, the gradients at In, Ga and Zn were on average 10 to 12% too small with the usual potentials, and 2 to 4% with semicore ones, which free the next s and p shells. With either they were about 4% too small at O, and 3% too large at H. In four cells of amorphous InGaZnO₄, semicore potentials raised In's by 10%, Ga's by 9% and Zn's by 4%. No value here is corrected for that. In five defects' cells with the usual potentials, a cutoff of 600 eV or four k-points moved an element's in r²SCAN by under 1% on average. No larger cell was tried, and no second code has repeated a film.", "lab_check": "Against seven measured couplings of Zn, Ga and O in crystalline oxides and hydroxides, r²SCAN's median miss was 20%, which misses our bar of 15%, LAK's 20% and HSE06's 18%. r²SCAN's were 20 to 26% too small at three Ga, 43% at the one Zn, and up to 17% too large at three O. With semicore potentials, which we tried afterwards, its median miss was 18%. We found none at In or H, or in a film.", "series": "Quadrupole couplings: added H atoms in amorphous Ga–Zn oxide (Ga:Zn = 1:1)", "cell": {"name": "cell 6, site 135, from a search of the whole cell", "atoms_with_no_defect": "Ga36 Zn36 O90", "side_Å": 12.66, "film's_density_g/cm³": 5.17}, "charge": "−1", "hydrogen_is": "a hydroxyl", "atoms_within_4_Å_of_the_defect_or_described_below,_by_their_numbers_in_this_cell,_xyz_in_Å": "H 162: 0.00 0.00 0.00; O 116: 0.46 -0.84 -0.12; O 113: -0.14 2.38 -0.79; Ga 28: 1.95 -1.15 1.11; Zn 38: 0.98 -1.26 -2.05; Zn 36: -1.04 -1.93 1.57; Ga 24: 1.35 1.72 -1.66; O 88: -2.12 -0.20 1.74; O 149: 2.60 1.03 -0.49; O 135: 0.71 0.49 -2.90; O 110: 2.14 0.44 2.21; O 132: 0.75 -1.72 2.54; O 125: -1.78 -2.67 -0.05; Ga 5: 2.90 1.77 1.17; Ga 10: 1.00 -0.10 3.53; Zn 43: -2.01 2.72 -1.43; Ga 18: 0.21 3.63 0.51; O 124: -0.26 1.22 3.56; O 83: -2.76 -0.59 -2.56; O 92: -3.13 2.20 0.01; Ga 22: -2.99 -2.02 -1.35; O 72: 2.92 -1.67 -1.97; Ga 3: -0.63 -3.68 -1.22; Ga 16: -2.00 0.68 3.37; Zn 39: 4.00 -2.24 0.82", "about_this_form": ["Unlike most, this form came from a search of the whole cell, and its H lies within 3.5 Å of the site.", "Its H is bonded as at charge +1, and metals nearby trap the two further electrons. Except in Ga-rich films with no In, such forms nearly always lie over their site's form at +1 in HSE06, even with the Fermi level at the conduction edge.", "The film doesn't go back once this defect is undone, so its changes include a lasting rearrangement."], "nuclei": [{"nucleus": "²H of atom 162", "is": "a hydroxyl's H", "neighbours_(and_how_many_O_each_metal_has)": "nearest O at 0.970 and 2.51 Å; its O has Ga at 1.95 Å (3 O), Zn at 2.05 Å (4 O)", "C_Q_MHz": {"r²SCAN": 0.29, "LAK": 0.29, "HSE06": 0.291}, "η": {"r²SCAN": 0.04, "LAK": 0.04, "HSE06": 0.05}}, {"nucleus": "¹⁷O of atom 116", "is": "a hydroxyl's O", "neighbours_(and_how_many_O_each_metal_has)": "Ga at 1.95 Å (3 O), Zn at 2.05 Å (4 O); H at 0.970 Å", "from_the_defect_Å": 0.97, "in_the_perfect_film": "Ga at 1.80 Å (4 O), Zn at 1.98 Å (4 O), Ga at 2.02 Å (5 O)", "moved_from_there_Å": 0.76, "in_the_perfect_film_in_r²SCAN": {"C_Q_MHz": 4.38, "η": 0.93}, "C_Q_MHz": {"r²SCAN": -7.11, "LAK": -7.34, "HSE06": -7.12}, "η": {"r²SCAN": 0.73, "LAK": 0.69, "HSE06": 0.73}}, {"nucleus": "⁷¹Ga of atom 28", "is": "a metal with a share of the trapped electrons", "neighbours": "O at 1.94, 1.95 and 1.95 Å; nearest metal Zn at 2.35 Å", "from_the_defect_Å": 2.52, "in_the_perfect_film": "O at 1.78, 1.80, 1.90 and 1.92 Å; nearest metal Ga at 2.73 Å", "moved_from_there_Å": 0.69, "s_electrons_gained_in_r²SCAN": 0.14, "in_the_perfect_film_in_r²SCAN": {"C_Q_MHz": 27.8, "η": 0.56}, "C_Q_MHz": {"r²SCAN": -35.0, "LAK": -36.5, "HSE06": -36.2}, "η": {"r²SCAN": 0.27, "LAK": 0.26, "HSE06": 0.28}}, {"nucleus": "⁶⁷Zn of atom 39", "is": "a metal with a share of the trapped electrons", "neighbours": "O at 1.91 and 1.99 Å; nearest metal Ga at 2.35 Å", "from_the_defect_Å": 4.66, "in_the_perfect_film": "O at 1.91, 2.10, 2.11, 2.15 and 2.28 Å; nearest metal Zn at 2.84 Å", "moved_from_there_Å": 0.79, "s_electrons_gained_in_r²SCAN": 0.14, "in_the_perfect_film_in_r²SCAN": {"C_Q_MHz": 13.2, "η": 0.92}, "C_Q_MHz": {"r²SCAN": 39.6, "LAK": 40.5, "HSE06": 40.5}, "η": {"r²SCAN": 0.37, "LAK": 0.38, "HSE06": 0.39}}], "other_atoms_within_4_Å": {"columns": "the atom (and its neighbours), its distance from the defect in Å, C_Q in MHz in the perfect film in r²SCAN, the same here in r²SCAN, LAK and HSE06, and η here in r²SCAN", "rows": ["O 113 (Ga2Zn) 2.51 6.36 4.96 4.56 5.17 0.29", "Zn 38 (4 O) 2.60 -22.4 -18.8 -19.0 -19.6 0.48", "Zn 36 (4 O) 2.70 -14.0 -18.0 -18.3 -18.4 0.37", "Ga 24 (4 O, was 5 O) 2.75 -2.2 -4.6 -4.5 -4.8 0.82", "O 88 (Ga2Zn) 2.75 4.74 4.92 4.63 5.05 0.23", "O 149 (Ga2Zn, was Ga3Zn) 2.84 -3.10 5.00 4.78 5.10 0.64", "O 135 (GaZn3) 3.03 2.72 2.41 2.20 2.54 0.34", "O 110 (Ga3) 3.11 5.59 5.00 4.66 5.21 0.73", "O 132 (Ga2Zn2) 3.16 1.98 -1.87 -1.79 -1.89 0.95", "O 125 (Ga2Zn2, was Ga2Zn) 3.21 3.66 2.53 2.37 2.63 0.52", "Ga 5 (4 O) 3.59 -19.6 -16.3 -16.3 -17.1 0.11", "Ga 10 (4 O) 3.66 27.1 26.4 26.3 27.2 0.54", "Zn 43 (4 O) 3.67 -9.7 -14.1 -14.3 -14.6 0.13", "Ga 18 (4 O) 3.68 13.5 9.9 9.8 10.2 0.91", "O 124 (Ga2Zn) 3.77 5.63 5.67 5.31 5.87 0.32", "O 83 (Ga2Zn) 3.81 4.58 -3.39 -3.15 -3.53 0.82", "O 92 (GaZn2) 3.82 3.93 3.75 -3.53 3.85 0.95", "Ga 22 (5 O, was 4 O) 3.86 -17.3 18.4 18.4 19.1 0.54", "O 72 (GaZn3) 3.90 -2.40 1.83 1.72 1.96 0.85", "Ga 3 (5 O, was 4 O) 3.92 -15.9 12.8 12.8 13.3 0.66", "Ga 16 (4 O) 3.97 -8.7 -8.5 -8.5 -8.8 0.79"]}, "run_times": ["r²SCAN ground state, with core levels and field gradients, in VASP, 2 runs (162 to 163 atoms): 529 s each on 16 vCPUs (AMD EPYC).", "LAK ground state, with core levels and field gradients, in VASP (163 atoms): 568 s on 16 vCPUs (AMD EPYC).", "HSE06 ground state, with core levels and field gradients, in VASP (163 atoms): 2,955 s on 16 vCPUs (AMD EPYC)."]}